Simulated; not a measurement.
{"formula": "GeSe", "space_group": "Pnma", "property": "point defect", "of": {"defect": "Se vacancy"}, "method": {"name": "HSE06 supercell at one k-point, with the atoms relaxed from where r²SCAN+rVV10 left them after a search in PBEsol, and corrected for its size, with r²SCAN+rVV10's changes of energy in a larger supercell of 96 atoms", "program": "VASP 6.6.1, with our DFT code for the band gap and the permittivities, and pydefect 0.10.1 for the correction", "known_error": "Seven anion vacancies' levels were 0.5 eV from measured ones on average; those tests had no larger supercell and no relaxation in the hybrid."}, "notes": ["Charges from +2 to 0 were calculated, in a supercell of 48 atoms whose images lie 9.9 Å apart. There, at one mean-value k-point, away from Γ, VASP relaxed seven defect structures with PBEsol, and then, with r²SCAN+rVV10, the best at each charge that the defect held. A relaxation stops, often at its first step in the second functional, once it is predicted to gain under 4 meV more in the first or 8 meV in the second, and that gain is counted. One that runs out of steps may have up to 50 meV left. The size correction (after Kumagai and Oba) uses a static permittivity of 17 to 22 by axis.", "The remaining notes are on the crystal's structure and ground state.", "A real form can lie above another if it is made at high pressure or temperature. DFT can also misrank two forms, as r²SCAN puts rutile above anatase, and hcp Co above bcc."], "caution": "Some of these results are doubtful; see the notes after them.", "structure": {"cell": {"a": 10.957, "b": 3.798, "c": 4.547}, "sites": [["Ge", "4c", 0.1242, 0.25, 0.1164], ["Se", "4c", 0.3518, 0.25, 0.9896]], "relaxed_in": "r²SCAN+rVV10", "starting_structure": "a measured one from the Crystallography Open Database"}, "values": {"host_band_gap_eV": 1.36, "stable_charges": null, "transition_levels": [{"charges": "+2/0", "above_valence_band_eV": 0.53, "below_conduction_band_eV": 0.83}]}, "ground_state": {"method": "r²SCAN+rVV10", "program": "our DFT code", "energy_above_hull_meV_per_atom": 29, "magnetic_order": "none"}, "notes_on_the_results": {"notes": ["VASP then relaxed the perfect cell and three of the defect's structures in HSE06, on the same lattice but without dispersion forces. The perfect cell's atoms moved by up to 0.02 Å, which gained 0.01 eV, and the defect's structures were given the same moves beforehand. The valence-band top is the perfect cell's highest level, moved by r²SCAN's step from its k-point to the true top, and the gap of 1.4 eV is HSE06's by our DFT code.", "The study in r²SCAN has these doubts. A separate search, for the crystal's doping limits, found this defect lower in the first supercell, with a formation energy at the valence-band top of 2.59 eV at a charge of −1 and 3.54 eV at −2. So which charges are stable isn't settled, nor is any level or energy that this undercuts. With the Fermi level at the conduction-band bottom, Ge on Se's site and a distant vacancy of Ge together cost 2.7 eV less, so there this vacancy may turn into such a pair. The hybrid started only from its structures, so a level beside a charge of −1 and −2 isn't settled here either.", "With r²SCAN+rVV10, VASP also relaxed the states that are stable or nearly so in a larger supercell, of 96 atoms whose images lie 14.2 Å apart, and corrected them likewise. That changed their energies by +0.15 eV at +2, +0.24 eV at +1 and +0.27 eV at 0. HSE06 wasn't run in that cell, and its energies at those charges are given the same changes.", "As the Fermi level rises through the gap, the defect's charge seems to go from +2 to 0. (+2/0) lies 0.53 eV above the valence-band top and 0.83 eV below the conduction-band bottom. It takes more than one electron at once (negative U), and there the charge +1 lies 0.20 eV higher. No negative state was found to be stable in the gap.", "Counting from the valence-band top, the study from r²SCAN+rVV10's energies, in the same gap, has (+2/0) at 0.40 eV.", "At a charge of +2, its 3 nearest Ge (at first 2.55 Å away) move by 0.5 to 0.8 Å outwards. At a charge of 0, its 3 nearest Ge (at first 2.55 Å away) move by up to 0.6 Å outwards and 0.8 Å inwards.", "The defect's own relaxation in HSE06 gained 0.03 eV at +2, 0.02 eV at +1 and 0.03 eV at 0.", "The following capture's numbers are only for information, and aren't settled, since one of its two states isn't counted as stable. At a charge of +1 the defect can capture a hole from the valence-band top, which frees 0.73 eV. The atoms then move, by 8.7 amu^½ Å in mass-weighted distance, and give 0.51 eV to phonons, so the emission peaks at 0.22 eV. Of that relaxation, 0.09 eV is the correction for the cell's size, mostly for the ions' polarisation beyond it. The motion and its forces are only those within the cell. By the forces that set off that motion, the phonons' mean energy is 11 meV, and so the Huang–Rhys factor is 48. That makes the band 0.17 eV wide at half its height in the cold, and 0.39 eV at 300 K. The two states' parabolas cross 0.02 eV up, which is the classical barrier to capture without light. Any error in HSE06's gap passes into these energies. This capture is at the level (+2/+1), 0.73 eV above the valence-band top and 0.63 eV below the conduction-band bottom. That isn't among the levels above, since the state at a charge of +1 misses being stable by 0.20 eV where it comes nearest. In that state, with one unpaired electron and 47% of the atoms' spin on one Ge, its 3 nearest Ge (at first 2.55 Å away) move by up to 0.8 Å outwards and 0.3 Å inwards.", "No run was made at a negative charge, since the search stops where PBEsol shows no level of the defect's own for more electrons, so such a state isn't ruled out.", "The remaining notes are on the crystal's structure and ground state.", "The crystal lies 29 meV per atom above another structure of this formula, one from Alexandria in space group R-3m.", "At its size, the gap in r²SCAN+rVV10 is typically 20 to 40% too narrow, by our tests, and can be under half the real one."]}, "run_times": {"this_property": ["Our DFT code, r²SCAN single point, 2 runs (8 atoms): 8 s (60 k-points) and 13 s (210 k-points) on 4 vCPUs (AMD EPYC).", "Our DFT code, r²SCAN single point with band energies, 3 runs (8 atoms): from 5 s (120 k-points, bands at 4 k-points) to 14 s (60 k-points, bands at 84 k-points) on 4 vCPUs (AMD EPYC), summing to 28 s.", "Our DFT code, HSE06 single point with band energies (8 atoms, 108 k-points, bands at 6 k-points): 1.9 min on 16 vCPUs (AMD EPYC).", "Our DFT code, r²SCAN DFPT Γ-point phonons, permittivity and Born charges with their ground state (8 atoms, 120 k-points, 576-point k-mesh for the density and further k-points of its own for the field's response): 93 s on 16 vCPUs (AMD EPYC).", "pydefect, finite-size charge corrections, 12 runs: 2 to 3 s each on 4 vCPUs (AMD EPYC), summing to 25 s.", "Its runs, timed or not, include those on the perfect crystal, and the semilocal search for the defect's structures."]}}